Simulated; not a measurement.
{"formula": "Cs2CdI4", "space_group": "Pnma", "property": "Bader charges", "method": {"name": "r²SCAN+rVV10, with Bader's analysis of the density", "program": "our DFT code", "known_error": "In our tests on over 100 crystals, our DFT code's and VASP's mean charges of an element differed by 0.01 e in the median, and by about 0.3 e at most, in perchlorates, where our DFT code's match a calculation with all the electrons."}, "notes": ["A Bader charge is not an oxidation state: in a salt it's usually smaller, and in an alloy it also counts how the atoms share the space.", "Our own script averages the atoms' charges, and gives any maximum of the density on a bond between two like atoms of a non-metal or metalloid to those atoms.", "The values leave out spin–orbit coupling.", "The remaining notes are on the crystal's structure and ground state.", "A real form can lie above another if it is made at high pressure or temperature. DFT can also misrank two forms, as r²SCAN puts rutile above anatase, and hcp Co above bcc.", "The gap of a halide in r²SCAN+rVV10 is typically 25 to 35% too narrow, by our tests.", "With spin–orbit coupling a gap in r²SCAN+rVV10 is usually too narrow, so it needn't be nearer the real one than the gap without."], "caution": "The crystal's structure or ground state is in some doubt; see the notes after the results.", "structure": {"cell": {"a": 10.863, "b": 8.384, "c": 14.737}, "sites": [["Cs", "4c", 0.0214, 0.25, 0.1656], ["Cs", "4c", 0.3869, 0.25, 0.9192], ["Cd", "4c", 0.2786, 0.25, 0.5763], ["I", "4c", 0.0322, 0.25, 0.9036], ["I", "4c", 0.181, 0.25, 0.4006], ["I", "8d", 0.1713, 0.5152, 0.6567]], "relaxed_in": "r²SCAN+rVV10", "starting_structure": "a calculated one from the Materials Project"}, "values": {"mean_charges_e": {"Cs": 0.84, "Cd": 0.79, "I": -0.62}, "mean_basin_volumes_Å3": {"Cs": 42.0, "Cd": 22.5, "I": 56.3}}, "ground_state": {"method": "r²SCAN+rVV10", "program": "our DFT code", "energy_above_hull_meV_per_atom": 8, "magnetic_order": "none"}, "notes_on_the_results": {"notes": ["The remaining notes are on the crystal's structure and ground state.", "The crystal lies 8 meV per atom above another structure of this formula, a measured one (COD 1518204) in space group P2_1/m.", "The ground state's band edges weren't searched for again with spin–orbit coupling, so its gap with that may be too wide."]}, "run_times": {"this_property": ["Our DFT code, r²SCAN+rVV10 single point with Bader charges (28 atoms, 36 k-points): 55 s on 16 vCPUs (Intel Xeon)."]}}